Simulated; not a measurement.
{"formula": "SiSeS", "space_group": "Ima2", "property": "surface energy and band edges", "of": {"face": "(0 1 0)", "termination": "Se, with S at 0.16 Å beneath it as cut"}, "method": {"name": "r²SCAN+rVV10 on a slab, with HSE06 for the band edges that are marked so", "program": "dft", "known_error": "In our tests on ten faces, ionisation energies were on average 0.4 eV off in HSE06 and 0.8 in r²SCAN, and up to 1.1 and 1.7 too low (MgO), and seven faces' affinities 0.3 and 0.4 eV off on average, and up to 0.9 and 1.2; the surface energy is untested."}, "notes": ["Layers, chains or molecules can stay where the learned potential left them, with forces under the limit, so the outer atoms' moves are unsure.", "The cut breaks no bond between nearest neighbours.", "The slab is bare and stoichiometric. A learned potential (PET-OMat) chose its cut and starting positions, from which r²SCAN+rVV10 relaxed it, with its middle held. A reconstruction may have been missed.", "The remaining notes are on the crystal's structure and ground state.", "The gap in r²SCAN+rVV10 is typically 20 to 30% too narrow, by our tests."], "structure": {"cell": {"a": 5.67, "b": 9.736, "c": 5.747}, "sites": [["Si", "4a", 0, 0, 0], ["Se", "4b", 0.25, 0.1278, 0.2209], ["S", "4b", 0.25, 0.6118, 0.2947]], "relaxed_in": "r²SCAN+rVV10", "starting_structure": "a calculated one from the Open Quantum Materials Database", "slab": {"atoms": 30, "thickness_A": 24.3, "surface_cell": {"a": 5.67, "b": 5.75, "gamma": 90.0}}}, "values": {"surface_energy_J_per_m2": 0.11, "ionisation_energy_eV": 6.07, "electron_affinity_eV": 3.54, "ionisation_energy_hse06_eV": 6.47, "electron_affinity_hse06_eV": 3.25, "gap_at_face_eV": 2.54, "tensile_surface_stress_averaged_over_directions_N_per_m": 0.0, "outer_atoms_move_out_from_slab_middle_A": {"Se": 0.11}}, "ground_state": {"method": "r²SCAN+rVV10", "program": "dft", "energy_above_hull_meV_per_atom": 18, "magnetic_order": "none"}, "run_times": {"this_property": ["The learned potential PET-OMat, first guess at the structure, which DFT may not use (6 atoms): 12 s on 4 vCPUs (AMD EPYC).", "The learned potential PET-OMat, screening and relaxations of candidate slabs, 5 runs (at most 128 atoms): from 30 s (1 face) to 3.6 min (14 faces) on 16 vCPUs (AMD EPYC), summing to 7.1 min.", "r²SCAN+rVV10 single point, 5 runs (cell with vacuum): from 15 s (30 atoms, 16 k-points) to 36 s (54 atoms, 8 k-points) on 16 vCPUs (AMD EPYC), summing to 1.9 min.", "r²SCAN+rVV10 single point, 7 runs: from 8 s (6 atoms, 108 k-points) to 20 s (18 atoms, 16 k-points, cell with vacuum) on 4 vCPUs (AMD EPYC), summing to 87 s.", "r²SCAN+rVV10 relaxation in a fixed cell, 2 runs (9 k-points, cell with vacuum, 6 steps): 15 s (18 atoms) and 20 s (30 atoms) on 16 vCPUs (AMD EPYC).", "r²SCAN+rVV10 single point with band energies (30 atoms, 16 k-points, bands at 28 k-points, cell with vacuum): 35 s on 16 vCPUs (AMD EPYC).", "r²SCAN+rVV10 single point with band energies, 2 runs (6 atoms, bands at 1 k-point): 6 s (48 k-points) and 7 s (4×4×4 k-mesh) on 4 vCPUs (AMD EPYC).", "HSE06 single point with band energies (6 atoms, 4×4×4 k-mesh, bands at 2 k-points): 12 s on 16 vCPUs (AMD EPYC).", "HSE06 single point (18 atoms, 9 k-points, cell with vacuum): 21 s on 16 vCPUs (AMD EPYC).", "Together these used 3.0 vCPU-hours.", "These runs were for 5 cuts of its faces together."]}}